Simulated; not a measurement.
{"formula": "C9H9Br3", "space_group": "P-1", "property": "relaxed structure and formation energy", "method": {"name": "r²SCAN+rVV10", "program": "dft", "known_error": "On molecular and organic crystals with hydrogen in our tests, none with a Hubbard U, it put 14 formation energies 0.1 eV per atom below their measured enthalpies, and made volumes 5% too small, on average. Its competing phases and elements may have used any of our builds. Put on one zero, their energies agreed within 0.13 meV per atom in nine of ten, but about one magnetic run in fifty ended in another state."}, "notes": ["The hull is built from a list of measured and predicted phases of these elements, in the same method. Most of those were relaxed by a learned potential and then loosely by DFT, which in a few left the potential's cell as it was.", "The formation energy leaves out zero-point energy, which matters with so much hydrogen.", "The cohesive energy is relative to free atoms, and not to free molecules.", "An organic compound can lie far above the hull and still keep, since its bonds change only over high barriers.", "The groups are judged by their atoms' distances, and leave out bonds to metals.", "A label such as C1 counts that element's sites, in the structure's order.", "The formation energy is relative to graphite, H₂ molecules and solid Br₂.", "In a crystal of molecules, the gap in r²SCAN+rVV10 was typically 35 to 45% narrower than by G₀W₀ in our tests."], "values": {"formation_energy_eV_per_atom": -0.05, "energy_above_hull_meV_per_atom": 117, "cohesive_energy_eV_per_atom": 4.57, "band_gap_eV": 3.42, "gap_is_direct": false, "least_direct_gap_eV": 3.52, "density_g_per_cm3": 2.45, "volume_Å3_per_atom": 11.53, "magnetic_order": "none", "covalent_groups_of_non_metals_per_formula_unit": {"C9H9Br3": 1}, "dimensions_of_bonding": 0, "is_polar": false, "nearest_neighbours_Å": {"C–H": 1.09, "C–C": 1.4, "C–Br": 1.91}, "neighbours": {"C1, C7 and C9": "3 H at 1.09 Å and 1 C at 1.50 Å", "C2, C5 and C6": "3 C at 1.40 to 1.50 Å", "C3, C4 and C8": "2 C at 1.40 Å (124 to 125° apart) and 1 Br at 1.91 Å", "H1, H2, H3, H4, H5, H6, H7, H8 and H9": "1 C at 1.09 Å", "Br1, Br2 and Br3": "1 C at 1.91 Å"}, "lowest_mixture_of_other_formulas": [{"formula": "CH4", "space_group": "I-43m", "share_of_atoms": 0.357, "formation_energy_eV_per_atom": -0.258, "structure_is_from": "the Materials Project"}, {"formula": "C", "share_of_atoms": 0.357}, {"formula": "HBr", "space_group": "Cmc2_1", "share_of_atoms": 0.286, "formation_energy_eV_per_atom": -0.264, "structure_is_from": "the Materials Project"}], "energy_above_that_mixture_meV_per_atom": 117}, "measured": ["Measured at 118 K: a = 7.663 Å, b = 9.053 Å, c = 9.067 Å, α = 119.83°, β = 106.93° and γ = 95.17° (Chem.Commun., 2015; COD 7117259). The relaxed volume is 3.3% smaller. In the measured cell, the relaxed fractional coordinates put every atom but H within 0.16 Å of its measured place, and every H within 0.43 Å. A measured place of H is often rough, above all where it was found with X-rays, which hardly see H and put it too near the atom that it is bonded to.", "Measured: volume 12.19 Å³/atom (262 K, diffraction).", "Measured: volume 11.92 Å³/atom (118 K, diffraction).", "Measured: volume 13.02 Å³/atom (150 K, diffraction)."], "structure": {"cell": {"a": 7.471, "b": 8.992, "c": 9.052, "alpha": 120.19, "beta": 107.86, "gamma": 93.05}, "sites": [["C", "2i", 0.2177, 0.2109, 0.1246], ["C", "2i", 0.2343, 0.3308, 0.3199], ["C", "2i", 0.2413, 0.2733, 0.4384], ["C", "2i", 0.2437, 0.5121, 0.3957], ["C", "2i", 0.2529, 0.3821, 0.6205], ["C", "2i", 0.2605, 0.6327, 0.5768], ["C", "2i", 0.2549, 0.3073, 0.7357], ["C", "2i", 0.2631, 0.5604, 0.683], ["C", "2i", 0.2763, 0.8268, 0.6569], ["H", "2i", 0.0946, 0.2205, 0.0296], ["H", "2i", 0.1555, 0.8651, 0.6995], ["H", "2i", 0.1214, 0.2039, 0.6707], ["H", "2i", 0.1984, 0.073, 0.0833], ["H", "2i", 0.2683, 0.4088, 0.8743], ["H", "2i", 0.2777, 0.8622, 0.5589], ["H", "2i", 0.3471, 0.2502, 0.1075], ["H", "2i", 0.4095, 0.9061, 0.7813], ["H", "2i", 0.3757, 0.245, 0.7469], ["Br", "2i", 0.2313, 0.5935, 0.2353], ["Br", "2i", 0.2359, 0.0298, 0.3524], ["Br", "2i", 0.2833, 0.7223, 0.9309]], "relaxed_in": "r²SCAN+rVV10", "before_relaxation": {"source": "a measured one from the Crystallography Open Database", "space_group": "P-1", "cell": {"a": 7.663, "b": 9.053, "c": 9.067, "alpha": 119.83, "beta": 106.93, "gamma": 95.17}, "sites": [["C", "2i", 0.2244, 0.2177, 0.1347], ["C", "2i", 0.2381, 0.3411, 0.3291], ["C", "2i", 0.2436, 0.2854, 0.4484], ["C", "2i", 0.2436, 0.5195, 0.4011], ["C", "2i", 0.2559, 0.3951, 0.6297], ["C", "2i", 0.2558, 0.6393, 0.5787], ["C", "2i", 0.2613, 0.3266, 0.7513], ["C", "2i", 0.2611, 0.5709, 0.6881], ["C", "2i", 0.2637, 0.832, 0.6504], ["H", "2i", 0.0983, 0.1944, 0.0469], ["H", "2i", 0.1538, 0.8574, 0.6828], ["H", "2i", 0.1557, 0.2189, 0.6856], ["H", "2i", 0.244, 0.1057, 0.1176], ["H", "2i", 0.2496, 0.4172, 0.8642], ["H", "2i", 0.2613, 0.8543, 0.5546], ["H", "2i", 0.322, 0.273, 0.1133], ["H", "2i", 0.3812, 0.909, 0.76], ["H", "2i", 0.3821, 0.2992, 0.7834], ["Br", "2i", 0.2321, 0.6013, 0.2418], ["Br", "2i", 0.2335, 0.0434, 0.3622], ["Br", "2i", 0.2822, 0.7316, 0.9351]]}}, "notes_on_the_results": {"notes": ["DFT reaches this structure both by itself and after a learned potential has taken the relaxation's first steps. No distortion of lower symmetry was looked for, except any that an order of spins or orbitals brings, so the crystal may be unstable against one.", "The strongest bonds, judged by their lengths, form separate C₉H₉Br₃ groups, and the shortest contact between those is H–H at 2.62 Å. Between atoms other than H it is Br–Br at 3.51 Å.", "No other structure of this formula was found to lie lower.", "No moments survive from a start with parallel spins.", "The band gap is indirect, from a point near k = (−0.39, 0.24, 0.28) to Γ. The least direct gap lies at a point near k = (−0.27, 0.01, 0.03). Here k is in the reciprocal axes of the conventional cell."]}, "run_times": {"relaxation_and_ground_state": ["The learned potential PET-MAD, first guess at the structure, which DFT may not use (42 atoms): 38 s on 4 vCPUs (AMD EPYC).", "r²SCAN+rVV10 single point, 2 runs (42 atoms, 3×3×3 k-mesh, spin-polarised): 9 to 10 s each on 16 vCPUs (AMD EPYC).", "r²SCAN+rVV10 relaxation, 4 runs (42 atoms): from 11 s (3×3×3 k-mesh, 2 steps) to 27 s (3×3×3 k-mesh, 12 steps) on 16 vCPUs (AMD EPYC), summing to 69 s.", "r²SCAN+rVV10 single point with band energies, 3 runs (42 atoms, 3×3×3 k-mesh): from 10 s (bands at 30 k-points) to 19 s (bands at 107 k-points) on 16 vCPUs (AMD EPYC), summing to 42 s.", "Together these used 37 vCPU-minutes."]}}